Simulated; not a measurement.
{"formula": "RbK2GdTa2O8", "space_group": "P-3m1", "property": "magnetocrystalline anisotropy and orbital moments", "method": {"name": "r²SCAN with spin–orbit coupling, in the projected form, by second variation, and then self-consistently", "program": "dft", "known_error": "On insulators of Gd and Eu in our tests, the results that passed our checks missed the measured anisotropy by up to 0.4 meV for each such atom. r²SCAN has no unique form for spins that can tilt. On 60 random magnets with small cells, in the DFT code but with older PAW data and coarser k-meshes, the spin–orbit part in its multicollinear form, which we trust less, differed from the projected form's by a median of 21%, and had the other sign for 6."}, "notes": ["These values belong to the calculated collinear order, which may well not be the real one, and another order would have others.", "A half-filled f shell has next to no orbital moment, so its own anisotropy is small. In our tests on gadolinium and on compounds of it and of europium, the results that passed our checks missed the measured anisotropy by up to 0.4 meV for each such atom in insulators, in r²SCAN, and by up to 1.8 in metals, in PBEsol.", "The anisotropy is for 0 K, and includes the dipolar energy. We haven't tested the orbital moments against measurements.", "The remaining notes are on the crystal's structure and ground state.", "In a wide-gap oxide of Ti, V, Nb, Ta, Mo or W, the gap in r²SCAN is typically 0 to 15% below the measured edge of absorption, by our tests.", "r²SCAN can choose the wrong magnetic order, or give one to a crystal that really has none."], "caution": "Some of these results are doubtful; see the notes after them.", "structure": {"cell": {"a": 6.171, "c": 7.725}, "sites": [["Rb", "1a", 0, 0, 0], ["K", "2d", "1/3", "2/3", 0.3271], ["Gd", "1b", 0, 0, 0.5], ["Ta", "2d", "1/3", "2/3", 0.7696], ["O", "2d", "1/3", "2/3", 0.0032], ["O", "6i", 0.1714, 0.8286, 0.6785]], "relaxed_in": "r²SCAN", "starting_structure": "a calculated one from the Open Quantum Materials Database"}, "values": {"anisotropy_constant_MJ_per_m3": -0.091, "anisotropy_energy_meV_per_magnetic_atom": -0.14, "easy_plane_at_right_angles_to": "c", "direction_is_clear_of_the_known_error": false, "spin_magnetisation_T": 0.32, "orbital_moments_μB": {"spins along c": {"Gd": 0.015}, "spins along a": {"Gd": 0.016}}}, "ground_state": {"method": "r²SCAN", "program": "dft", "energy_above_hull_meV_per_atom": 47, "magnetic_order": "ferromagnetic", "kind_of_order_is_decided_in_this_method": false}, "notes_on_the_results": {"notes": ["Spin–orbit coupling is added to the collinear state by second variation, and then self-consistently. In r²SCAN the spin moments within atomic spheres are Gd 6.85 μB. Without spin–orbit coupling, and on a rough k-mesh, the gap is about 4.9 eV. With the coupling, the narrowest in the self-consistent runs is 4.86 eV.", "The spins come out lying in the plane at right angles to c. Along c they cost 0.144 meV per magnetic atom more, so K = −0.091 MJ/m³. K is less than semilocal functionals can miss by for half-filled f shells, so which direction is easier isn't settled.", "In meV per magnetic atom, the energy along a less that along c is made of −0.121 from spin–orbit coupling in second variation, +0.004 from making it self-consistent and −0.027 from the dipolar fields between the atoms (without a sample's shape). Half the change in each element's spin–orbit energy is Rb +0.001, K +0.000, Gd −0.041, Ta −0.067, O −0.003. That splits what two elements cause together equally between them, and would add up to the first part if second order were exact.", "Orbital moments are means over a site's atoms, projected on orthogonalised (Löwdin) atomic orbitals, in second variation, and positive where parallel to the atom's spin.", "The anisotropy field 2|K|/M would be 0.71 T, but no field, magnetic hardness or energy product is given as a value, since K's sign isn't settled.", "The dipolar part is summed over the spin density of the run without spin–orbit coupling. It leaves out each atom's field on itself, taking an atom to be all the points that lie nearest to it. With touching spheres as the atoms, it would be −0.028 meV per magnetic atom, in place of −0.027.", "In its projected form, r²SCAN sees the spin density only along the direction that is being tested, so a tilt of the spins away from that direction has no exchange field.", "The finest k-mesh has 288 points, with a smearing of 0.05 eV. The directions are compared by their free energies at that smearing. The PAW data and the cutoff, of 594 eV, are the defaults of the DFT code.", "The remaining notes are on the crystal's structure and ground state.", "The magnetic order is undecided, since the lowest states are too close to rank with confidence."]}, "run_times": {"this_property": ["r²SCAN single point (14 atoms, 36 k-points, spin-polarised): 7 s on 8 vCPUs (Intel Xeon).", "NumPy and SciPy, dipolar sum over the spin density: 7 s on 8 vCPUs (Intel Xeon).", "r²SCAN single point with force-theorem magnetic anisotropy, continued from the converged state, 2 runs (14 atoms, 36 k-points, spin-polarised): 20 s and 52 s (288-point k-mesh for the non-self-consistent bands) on 8 vCPUs (Intel Xeon).", "r²SCAN+SOC single point, 2 runs (14 atoms, 288 k-points, non-collinear): 66 s to 2.7 min each on 8 vCPUs (Intel Xeon).", "Together these used 42 vCPU-minutes."]}}